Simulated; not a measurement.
{"formula": "BaZnSnS4", "space_group": "Fdd2", "property": "point defect", "of": {"defect": "Sn on Zn's site", "site": ["Zn", "16b", 0.1115, 0.1246, 0.7501]}, "method": {"name": "DD-RSH-CAM supercell at one k-point, with the atoms held where r²SCAN+rVV10 left them after a search in PBEsol, and corrected for its size", "program": "VASP 6.6.1, with our DFT code for the band gap and the permittivities, and pydefect 0.10.1 for the correction"}, "notes": ["Charges from +2 to 0 were calculated, in a supercell of 56 atoms whose images lie 12.4 Å apart. There, at one mean-value k-point, away from Γ, VASP relaxed 13 defect structures with PBEsol, and then, with r²SCAN+rVV10, the best at each charge that the defect held. A relaxation stops, often at its first step in the second functional, once it is predicted to gain under 4 meV more in the first or 8 meV in the second, and that gain is counted. One that runs out of steps may have up to 50 meV left. The size correction (after Kumagai and Oba) uses a static permittivity of 7.5 to 9.1 by axis. Of two sites it is on the one that is lowest at a charge of +2, by 0.13 eV in PBEsol. Its other charges were started only there, and on another site its levels may differ.", "Only the nearest neighbours are listed, so longer bonds may be left out.", "The remaining notes are on the crystal's structure and ground state.", "The gap in r²SCAN+rVV10 is typically 20 to 30% too narrow, by our tests."], "caution": "Some of these results are doubtful; see the notes after them.", "values": {"host_band_gap_eV": 4.17, "stable_charges": [2, 1, 0], "further_charges_may_be_stable": true, "transition_levels": [{"charges": "+2/+1", "above_valence_band_eV": 2.1, "below_conduction_band_eV": 2.07}, {"charges": "+1/0", "above_valence_band_eV": 2.1, "below_conduction_band_eV": 2.07}]}, "structure": {"cell": {"a": 21.391, "b": 21.868, "c": 12.689}, "sites": [["Ba", "8a", 0, 0, 0.0034], ["Ba", "8a", 0, 0, 0.5], ["Ba", "16b", 0.001, 0.2482, 0.0019], ["Zn", "16b", 0.0723, 0.1253, 0.2143], ["Zn", "16b", 0.1115, 0.1246, 0.7501], ["Sn", "16b", 0.0701, 0.375, 0.2917], ["Sn", "16b", 0.1132, 0.3757, 0.752], ["S", "16b", 0.0277, 0.3759, 0.6327], ["S", "16b", 0.0327, 0.124, 0.8718], ["S", "16b", 0.0457, 0.1261, 0.3886], ["S", "16b", 0.0482, 0.3742, 0.1083], ["S", "16b", 0.1248, 0.4573, 0.3776], ["S", "16b", 0.1263, 0.4569, 0.8791], ["S", "16b", 0.125, 0.0431, 0.1294], ["S", "16b", 0.1245, 0.0432, 0.6266]], "relaxed_in": "r²SCAN+rVV10", "starting_structure": "a measured one from the Crystallography Open Database"}, "ground_state": {"method": "r²SCAN+rVV10", "program": "our DFT code", "energy_above_hull_meV_per_atom": 10, "magnetic_order": "none"}, "notes_on_the_results": {"notes": ["VASP then ran DD-RSH-CAM on three of the defect's structures and on the perfect cell, with the atoms held. Those are the states that were stable in r²SCAN or might become so, and the hybrid hasn't tested any other charge. The valence-band top is the perfect cell's highest level, moved by r²SCAN's step from its k-point to the true top, and the gap of 4.2 eV is DD-RSH-CAM's by our DFT code. These values leave out spin–orbit coupling, which narrows the ground state's gap by 0.02 eV. DD-RSH-CAM's share of exact exchange falls from 100% at short range to 20% at long range, which is the inverse of the crystal's electronic permittivity, and is half way between at 0.4 Å.", "As the Fermi level rises through the gap, the defect's charge goes from +2 to +1, then 0. (+2/+1) lies 2.10 eV above the valence-band top and 2.07 eV below the conduction-band bottom. (+1/0) lies 2.10 eV above the valence-band top and 2.07 eV below the conduction-band bottom. No negative state was found to be stable in the gap.", "Counting from the valence-band top, the study from r²SCAN+rVV10's energies, in HSE06's gap of 3.4 eV, has (+2/+1) at 1.49 eV; (+1/0) at 1.58 eV. That puts (+2/+1) 1.93 eV and (+1/0) 1.83 eV below HSE06's conduction-band bottom.", "At a charge of +2, it has 4 S at 2.35 to 2.43 Å, where Zn had 4 S at 2.29 to 2.39 Å. At a charge of +1, with one unpaired electron and 77% of the atoms' spin on one Sn and two S, it has 4 S at 2.52 to 2.65 Å, where Zn had 4 S at 2.29 to 2.39 Å, and lies 0.3 Å off the site. At a charge of 0, it has 4 S at 2.60 to 2.93 Å, where Zn had 4 S at 2.29 to 2.39 Å, and lies 0.7 Å off the site, and one S atom has moved 1.0 Å away from the defect's site.", "No run was made at a negative charge, since the search stops where PBEsol shows no level of the defect's own for more electrons, so such a state isn't ruled out.", "The charge +1 is stable by only 0.01 eV, which is within this method's error, so it may not be stable at all."], "on_the_method": {"known_error": "This sort of defect wasn't checked systematically, but donors' levels deeper than 0.1 eV were 0.4 eV from measured ones on average, and anion vacancies' 0.2 eV."}}, "run_times": {"this_property": ["Our DFT code, r²SCAN DFPT permittivity and Born charges with their ground state (56 atoms, 16 k-points, further k-points of its own for the field's response): 2.2 min on 16 vCPUs (Intel Xeon).", "Our DFT code, RPA@r²SCAN dielectric matrix at one q-point with its ground state (56 atoms, 1 k-point, 6,190 empty bands, 100 eV screening cutoff): 16 min on 16 vCPUs (Intel Xeon).", "Our DFT code, DD-RSH-CAM single point (56 atoms, 4 k-points): 8.8 min on 32 vCPUs (Intel Xeon).", "Our DFT code, r²SCAN single point, 2 runs (56 atoms): 15 s (2×2×2 k-mesh) and 43 s (3×3×3 k-mesh) on 16 vCPUs (AMD EPYC).", "Our DFT code, r²SCAN single point with band energies, 2 runs (56 atoms, 2×2×2 k-mesh): 27 s (bands at 4 k-points) and 60 s (bands at 35 k-points) on 16 vCPUs (AMD EPYC).", "Our DFT code, HSE06 single point with band energies (56 atoms, 4 k-points, bands at 1 k-point): 11 min on 32 vCPUs (Intel Xeon).", "Our DFT code, r²SCAN single point with band energies (56 atoms, 3×3×3 k-mesh, bands at 4 k-points): 83 s on 16 vCPUs (Intel Xeon).", "Our DFT code, r²SCAN DFPT Γ-point phonons, permittivity and Born charges with their ground state (56 atoms, 16 k-points, further k-points of its own for the field's response): 20 min on 16 vCPUs (Intel Xeon).", "pydefect, finite-size charge corrections, 12 runs: 2 to 3 s each on 4 vCPUs, summing to 25 s.", "Its runs, timed or not, include those on the perfect crystal, and the semilocal search for the defect's structures."]}}